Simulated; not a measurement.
{"formula": "IrSbSe", "space_group": "P2_13", "property": "lattice thermal conductivity", "of": {"temperature_K": 300}, "method": {"name": "the phonons' Boltzmann equation with three-phonon, four-phonon and isotope scattering, and wave-like tunnelling between branches, on forces from r²SCAN", "program": "The DFT code, phono3py 4.13 and FourPhonon 1.3, with our own scripts for the force constants", "known_error": "In our test of r²SCAN near 300 K on 44 crystals that are bonded in three dimensions, it lay typically 13% above single crystals' measured values and 50% above polycrystals', and one in ten was off by a factor of 2."}, "notes": ["The crystal is taken as perfectly ordered, and any mixing of its elements on one kind of site, as in a solid solution, would usually lower the conductivity, and greatly if their masses differ widely.", "The conductivity is a mean over directions, for the perfect lattice as it is at 0 K, whether or not that survives to this temperature.", "The force constants were fitted to the forces in 90 randomly displaced supercells, with Born charges found by perturbation theory with r²SCAN.", "The strongest bonds set the cubic forces' share, which says little of a loosely held atom.", "The carriers' medians are weighted by the heat that each mode carries, and that of the free path needn't be the product of the other two. These medians follow whichever modes still carry the heat, so more scattering can raise them.", "Branches are counted from the lowest at each wavevector.", "The phonons' mesh has 729 wavevectors, and a listed mode's share of the heat is that of all its equivalent wavevectors together. The modes nearest Γ also stand for the longer waves that the mesh misses, so their shares, and those of the lowest frequencies, depend on the mesh.", "The grains' walls are taken to scatter every phonon.", "Wavevectors q are in the reciprocal axes of the conventional cell.", "The values leave out spin–orbit coupling.", "The remaining notes are on the crystal's structure and ground state.", "The gap in r²SCAN is typically 20 to 30% too narrow, by our tests."], "structure": {"cell": {"a": 6.229}, "sites": [["Ir", "4a", 0.254, 0.254, 0.254], ["Sb", "4a", 0.626, 0.626, 0.626], ["Se", "4a", 0.8703, 0.8703, 0.8703]], "relaxed_in": "r²SCAN", "starting_structure": "a calculated one from the Materials Project"}, "values": {"conductivity_W_per_m_K": 16, "isotopically_pure_conductivity_W_per_m_K": 16, "conductivity_in_100_nm_grains_W_per_m_K": 7.4, "frequency_below_which_heat_is_carried_in_100_nm_grains_cm-1": {"50%": 75, "90%": 135}, "percent_of_heat_by_the_lowest_three_branches_in_100_nm_grains": 67, "lattice_thermal_diffusivity_mm2_per_s": 8.2, "isochoric_heat_capacity_MJ_per_m3_K": 1.94, "heat_carriers": {"median_free_path_nm": 140, "median_speed_km_per_s": 2.6, "median_lifetime_ps": 38, "percent_of_heat_capacity_that_carries_half_the_heat": 1.4}, "frequency_below_which_heat_is_carried_cm-1": {"50%": 58, "90%": 114}, "percent_of_heat_by_frequency_cm-1": {"0 to 20": 4, "20 to 40": 20, "40 to 60": 28, "60 to 80": 25, "80 to 100": 10, "100 to 120": 6, "120 to 140": 4, "over 140": 4}, "percent_of_heat_by_branch": {"1": 31, "2": 26, "3": 25, "4": 4, "5": 2, "6": 1, "7 to 36": 11}, "modes_that_carry_the_most_heat": [{"branch": 3, "at": "q = (1/9, 0, 0)", "equivalent_wavevectors": 6, "frequency_cm-1": 31, "speed_km_per_s": 5.0, "lifetime_ps": 130, "percent_of_heat": 5.5}, {"branch": 3, "at": "q = (1/9, 1/9, 0)", "equivalent_wavevectors": 12, "frequency_cm-1": 40, "speed_km_per_s": 4.6, "lifetime_ps": 90, "percent_of_heat": 5.4}, {"branch": 3, "at": "q = (1/9, 1/9, 1/9)", "equivalent_wavevectors": 8, "frequency_cm-1": 48, "speed_km_per_s": 4.5, "lifetime_ps": 99, "percent_of_heat": 3.3}, {"branch": 2, "at": "q = (1/9, 1/9, 0)", "equivalent_wavevectors": 12, "frequency_cm-1": 27, "speed_km_per_s": 3.1, "lifetime_ps": 110, "percent_of_heat": 3.1}, {"branch": 1, "at": "q = (1/9, 1/9, 0)", "equivalent_wavevectors": 12, "frequency_cm-1": 22, "speed_km_per_s": 2.7, "lifetime_ps": 130, "percent_of_heat": 2.6}, {"branch": 3, "at": "q = (2/9, 1/9, 1/9)", "equivalent_wavevectors": 24, "frequency_cm-1": 68, "speed_km_per_s": 4.1, "lifetime_ps": 37, "percent_of_heat": 2.6}, {"branch": 2, "at": "q = (2/9, 1/9, 1/9)", "equivalent_wavevectors": 24, "frequency_cm-1": 43, "speed_km_per_s": 2.9, "lifetime_ps": 66, "percent_of_heat": 2.3}, {"branch": 2, "at": "q = (1/9, 0, 0)", "equivalent_wavevectors": 6, "frequency_cm-1": 16, "speed_km_per_s": 2.6, "lifetime_ps": 200, "percent_of_heat": 2.3}], "heat_capacity_weighted_anharmonic_linewidth_percent_of_frequency": 0.24, "cubic_forces_at_classical_thermal_displacements_percent_of_harmonic": 12, "four_phonon_percent_of_heat_carrying_phonons_scattering": 2, "tunnelling_percent_of_conductivity": 0}, "ground_state": {"method": "r²SCAN", "program": "dft", "energy_above_hull_meV_per_atom": 0, "magnetic_order": "none"}, "notes_on_the_results": {"notes": ["The conductivity would be 2% higher without four-phonon scattering, and unchanged in the relaxation-time approximation.", "Our own correction for the longest sound waves, which phono3py's mesh samples poorly, gives 10% of the conductivity.", "By the fitted force constants, the lowest optical mode at Γ is 103 cm⁻¹, with 54% of its kinetic energy on Ir, 30% on Sb and 16% on Se; and the lowest mode of the waves that double the cell, at X, is 67 cm⁻¹, moving the atoms mostly across the wavevector, with 49% of its kinetic energy on Ir, 34% on Sb and 17% on Se.", "A separate calculation of its harmonic spectrum, by frozen waves, found no imaginary mode at its own wavevectors."]}, "run_times": {"this_property": ["Drawing of randomly displaced supercells: 1 s on 4 vCPUs (AMD EPYC).", "r²SCAN single point, 82 runs: from 12 s (36 atoms, 12 k-points) to 47 s (60 atoms, 18 k-points) on 16 vCPUs (AMD EPYC), summing to 29 min.", "r²SCAN single point, 12 runs (36 atoms): from 27 s (2×2×2 k-mesh) to 33 s (9 k-points) on 4 vCPUs (AMD EPYC), summing to 6.2 min.", "r²SCAN DFPT permittivity and Born charges with their ground state (12 atoms, 54 k-points, further k-points of its own for the field's response): 28 s on 16 vCPUs (AMD EPYC).", "phono3py and FourPhonon, phonon Boltzmann transport with three-phonon scattering and randomly sampled four-phonon processes, after a fit of force constants to given forces (12 atoms, 729 three-phonon q-points): 1.7 min on 16 vCPUs (Intel Xeon).", "Together these used 8.6 vCPU-hours."]}}